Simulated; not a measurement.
{"formula": "C4H4O4N2", "space_group": "P2_1/c", "property": "large polarons", "method": {"name": "r²SCAN+rVV10, by Fröhlich's model and Feynman's solution of it, from the band masses, the Born charges and the vibrations at Γ, with the response to a field in r²SCAN", "program": "dft", "known_error": "In our tests on six simple semiconductors and halides, the electrons' coupling lay within 20% of the value that follows from measurements in five (listed by Devreese, arXiv:cond-mat/0004497) and was half of it in CuCl (whose measured phonon we took from memory), and holes, edges of d or f bands and compounds of Pb, Bi or Po weren't tested."}, "notes": ["Masses are in electron masses, at the polar phonons' energy from each band edge, and α is the Fröhlich coupling. The model leaves out short-range forces, which can trap a carrier whatever its α.", "The remaining notes are on the crystal's structure and ground state.", "In a crystal of molecules, the gap in r²SCAN+rVV10 was typically 35 to 45% narrower than by G₀W₀ in our tests."], "caution": "The crystal's structure or ground state is in some doubt; see the notes after the results.", "values": {"electron_frohlich_coupling": 2.99, "electron_polaron_binding_meV": 107, "electron_polaron_mass_m_e": 4.9, "hole_frohlich_coupling": 4.54, "hole_polaron_binding_meV": 173, "hole_polaron_mass_m_e": null, "mean_longitudinal_polar_phonon_meV": 34}, "structure": {"cell": {"a": 3.586, "b": 10.123, "c": 7.745, "beta": 100.23}, "sites": [["C", "4e", 0.0485, 0.0562, 0.0557], ["C", "4e", 0.2857, 0.0441, 0.2096], ["H", "4e", 0.0684, 0.6524, 0.4856], ["H", "4e", 0.4195, 0.5456, 0.7653], ["O", "4e", 0.2448, 0.2338, 0.771], ["O", "4e", 0.3595, 0.6436, 0.0535], ["N", "4e", 0.3939, 0.1592, 0.3155]], "relaxed_in": "r²SCAN+rVV10", "starting_structure": "a measured one from the Crystallography Open Database"}, "ground_state": {"method": "r²SCAN+rVV10", "program": "dft", "energy_above_hull_meV_per_atom": 704, "magnetic_order": "none"}, "notes_on_the_results": {"notes": ["ε∞ is 3.27 and ε₀ is 4.40, and 1/ε∞ − 1/ε₀, as a mean over directions, is 0.0829. The longitudinal polar modes that screen most lie between 15 and 170 meV. One mean stands for them only roughly.", "Electrons, at Γ: the conductivity mass is 2.5, and α uses ⟨√m⟩² = 2.5. Summed over the polar modes, α is 2.99, and with a mean phonon of 34 meV the length √(ħ/2mω) is 6.7 Å. The polaron is bound by 107 meV, and its mass is 4.9.", "Holes, at Γ: the conductivity mass is 5.6, and α uses ⟨√m⟩² = 6.5, over 2 bands. Summed over the polar modes, α is 4.54, and with a mean phonon of 36 meV the length √(ħ/2mω) is 4.1 Å. The polaron is bound by 173 meV, and its mass is 30. With the band's anisotropy, the coupling adds to the polaron's mass, to first order, as α = 6.84 would in a round band. The bands' mixing, which is left out, would make the polaron heavier. By direction and band, the masses run from about 2.0 to 30 or more, so one mass stands for them only roughly. The polaron's mass counts as no value, since at so strong a coupling it rises steeply with any error in α, and the carrier may trap itself.", "Each band within 0.12 eV of an edge is calculated out to 0.4 Å⁻¹ from it, and interpolated smoothly between the calculated directions. The conductivity mass is from the carriers' mean squared speed in those bands, by Boltzmann's weights. Their kT is set to two fifths of the phonons' energy, so that a parabolic band's current would be carried at that energy.", "For the coupling and the range of masses, a band is taken as a parabola in each direction, which understates α and the polaron's mass where it flattens further out. Where it doesn't reach the phonons' energy, the parabola is fitted where it comes nearest to that, and is rough. In the coupling, a split-off band counts by its Boltzmann factor at 300 K, or is left out if it's over 0.04 eV away and flat in some direction. A polaron's mass is the conductivity mass times the factor that Feynman's whole solution gives for the ellipsoid that best fits its band.", "The remaining notes are on the crystal's structure and ground state.", "Its volume ends 10% smaller and its cell's a ends 6% shorter than in the measured structure from which it began. The calculation leaves out thermal and zero-point expansion."]}, "run_times": {"this_property": ["r²SCAN+rVV10 finite-difference Γ-point phonons with their ground state (28 atoms, 60 k-points): 4.5 min on 16 vCPUs (Intel Xeon).", "r²SCAN DFPT permittivity and Born charges with their ground state (28 atoms, 60 k-points, further k-points of its own for the field's response): 16 s on 16 vCPUs (Intel Xeon).", "r²SCAN+rVV10 single point with band energies (28 atoms, 48 k-points, bands at 105 k-points): 10 s on 16 vCPUs (Intel Xeon).", "Together these used 79 vCPU-minutes."]}}